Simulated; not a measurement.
{"formula": "Sc4BiS2", "space_group": "Cmcm", "property": "relaxed structure and formation energy", "method": {"name": "r²SCAN", "program": "our DFT code", "known_error": "On compounds other than oxides and halides in our tests, it missed measured formation enthalpies by 0.06 eV per atom and volumes by 1.6% on average. Its competing phases and elements may have used any of our builds. Put on one zero, their energies agreed within 0.13 meV per atom in nine of ten, but about one magnetic run in fifty ended in another state."}, "notes": ["A learned potential took the relaxation's first steps, and DFT finished it. No distortion of lower symmetry was looked for, except any that an order of spins or orbitals brings, so the crystal may be unstable against one.", "The values with spin–orbit coupling rest on a further run, with no atom moved. All the others leave it out. In our tests on six compounds, our DFT code and VASP differed by 0.01 eV per atom on average in the coupling's effect on the formation energy.", "The hull is built from a list of measured and predicted phases of these elements, in the same method. Most of those were relaxed by a learned potential and then loosely by DFT, which in a few left the potential's cell as it was.", "In our tests the cohesive energies of 22 transition metals missed by 0.4 eV per atom on average, and a compound carries its elements' errors in proportion.", "Without spin–orbit coupling, which lowers free atoms of Tl, Pb, Bi and Po, the cohesive energy is too high.", "The states at the Fermi level are averaged over about 0.1 eV.", "A label such as Sc1 counts that element's sites, in the structure's order.", "The formation energy is relative to hcp Sc (ferromagnetic in r²SCAN, unlike the real metal; the moments lower that metal by about 40 meV per Sc atom), rhombohedral Bi and orthorhombic S₈.", "Our list of phases has no other structure of this formula, so none was compared."], "structure": {"cell": {"a": 3.846, "b": 12.199, "c": 12.442}, "sites": [["Sc", "4a", 0, 0, 0], ["Sc", "4c", 0, 0.425, 0.25], ["Sc", "8f", 0, 0.2599, 0.6144], ["Bi", "4c", 0, 0.1077, 0.25], ["S", "8f", 0, 0.3678, 0.0572]], "relaxed_in": "r²SCAN", "before_relaxation": {"source": "a calculated one from the Alexandria database", "space_group": "Cmcm", "cell": {"a": 3.861, "b": 12.213, "c": 12.479}, "sites": [["Sc", "4a", 0, 0, 0], ["Sc", "4c", 0, 0.4242, 0.25], ["Sc", "8f", 0, 0.2591, 0.6141], ["Bi", "4c", 0, 0.1079, 0.25], ["S", "8f", 0, 0.368, 0.0571]]}}, "values": {"formation_energy_eV_per_atom": -1.487, "energy_above_hull_meV_per_atom": 9, "cohesive_energy_eV_per_atom": 4.96, "band_gap_eV": 0.0, "states_at_fermi_level_per_eV_per_atom": 0.38, "unenhanced_sommerfeld_coefficient_mJ_per_K2_per_mol_of_atoms": 0.89, "density_g_per_cm3": 5.15, "volume_Å3_per_atom": 20.85, "magnetic_order": "none", "formation_energy_with_spin_orbit_eV_per_atom": -1.477, "band_gap_with_spin_orbit_eV": 0.0, "states_at_fermi_level_with_spin_orbit_per_eV_per_atom": 0.39, "dimensions_of_bonding": 3, "is_polar": false, "nearest_neighbours_Å": {"Sc–S": 2.5, "Sc–Bi": 2.94}, "neighbours": {"Sc1": "4 S at 2.61 Å, 2 Bi at 3.38 Å and 2 Sc at 3.48 Å [ScS₄ square, angles 85 to 95°]", "Sc2": "2 S at 2.50 Å (148° apart), 2 Bi at 2.94 Å and 4 Sc at 3.41 Å", "Sc3": "3 S (1 at 2.51 and 2 at 2.58 Å), 2 Bi at 3.03 Å and 6 Sc at 3.37 to 3.48 Å", "Bi": "8 Sc (2 at 2.94, 4 at 3.03 and 2 at 3.38 Å)", "S": "6 Sc at 2.50 to 2.61 Å [SSc₆ octahedron, angles 84 to 97°]"}, "shortest_distances_of_other_pairs_Å": {"Bi–Bi": 3.85}, "lowest_mixture_of_other_formulas": [{"formula": "ScS", "space_group": "P6_3/mmc", "share_of_atoms": 0.571, "formation_energy_eV_per_atom": -2.123, "structure_is_by_analogy": true}, {"formula": "Sc2Bi", "space_group": "P4/nmm", "share_of_atoms": 0.429, "formation_energy_eV_per_atom": -0.66, "structure_is_by_analogy": true}], "energy_above_that_mixture_meV_per_atom": 9}, "notes_on_the_results": {"notes": ["Through its 4 S, Sc1 shares edges with 4 Sc, and corners with 12 Sc (Sc–S–Sc 95 to 179°). Through its 2 S, Sc2 shares corners with 10 Sc (Sc–S–Sc 84 to 165°). Through its 3 S, Sc3 shares edges with 3 Sc, and corners with 9 Sc (Sc–S–Sc 84 to 179°). That count leaves out Bi.", "The relaxed crystal is itself among the listed phases, one from Alexandria.", "No lower state came from starting with parallel spins."]}, "run_times": {"relaxation_and_ground_state": ["The learned potential PET-MAD, first guess at the structure, which DFT may not use (14 atoms): 11 s on 4 vCPUs (Intel Xeon).", "Our DFT code, r²SCAN single point, 2 runs (14 atoms): 15 s (40 k-points, spin-polarised) and 15 s (108 k-points, light settings) on 4 vCPUs.", "Our DFT code, r²SCAN single point (14 atoms, 108 k-points, spin-polarised, light settings): 3 s on one H100 GPU.", "Our DFT code, r²SCAN single point, 2 runs (14 atoms): 11 s (324 k-points) and 16 s (108 k-points, spin-polarised, light settings) on 16 vCPUs.", "Our DFT code, r²SCAN relaxation (14 atoms, 180 k-points, 5 steps): 86 s on 4 vCPUs (Intel Xeon Platinum 8259CL).", "Our DFT code, r²SCAN single point with band energies (14 atoms, 180 k-points, bands at 147 k-points): 12 s on 16 vCPUs (AMD EPYC).", "Our DFT code, r²SCAN single point with density of states (14 atoms, 96 k-points, 768-point k-mesh for the density of states): 14 s on 16 vCPUs (Intel Xeon).", "Our DFT code, r²SCAN+SOC single point with density of states (14 atoms, 96 k-points, 768-point k-mesh for the density of states): 44 s on 16 vCPUs (AMD EPYC).", "Together these used 34 vCPU-minutes and 3 s of an H100."]}}